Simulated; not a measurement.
{"molecule": "RuMe", "what": "The cross section and rate for the ionisation of methylruthenium by electrons, with its polarisability, in the gas", "formula": "CH3Ru", "ligands": {"Me": "methyl"}, "about": "Each species is calculated as one molecule in vacuum, in its lowest form found. Molecules are chosen to fill series, and some have never been made.", "series": ["The ions of MMe, in the gas", "The ions of RuX, in the gas", "The ions of RuMeₙ, in the gas", "The ions of RuMeFₙ, in the gas", "The ions of RuMeClₙ, in the gas", "The ions of RuMe(CO)ₙ, in the gas"], "method": {"structure": "The lowest form found of the neutral, a quartet, from starts that the learned potential OrbMol-v2 proposed. It was relaxed in ωB97X-D3(BJ), in PySCF.", "cross_section": "The binary-encounter-Bethe (BEB) model of Kim and Rudd (Phys. Rev. A 50, 3954), a formula with no fitted constant, on the binding and kinetic energies of Hartree–Fock orbitals from PySCF 2.15.1. Those are in def2-TZVP. The level with the largest share (99%) of the orbital that ωB97X-D3(BJ)'s ion lacks is moved to ωB97M-V's vertical ionisation energy, as is any that lies above that, and the others keep Hartree–Fock's energies, which are often too deep. The rates depend strongly on those levels, so they're rougher than the peak. It's the total over all the ions that a collision gives, but leaves out excitation followed by autoionisation. Orbitals of like energies are listed together. Atoms beyond Ne have that basis uncontracted, and SBKJC core potentials, after Huo and Kim (Chem. Phys. Lett. 319, 576). Ionisation from those cores is left out.", "on_G₀W₀'s_levels": "The same sum, on ωB97X-D3(BJ)'s orbitals in that basis, with their binding energies from PySCF's G₀W₀ (density-fitted, by analytic continuation), and with no level moved. Each estimates a band of the photoelectron spectrum, without spin–orbit coupling, though beyond about 20 eV a real band often breaks up into satellites. Levels that DFT puts deeper than 40 eV only keep DFT's energies, and are marked so. A level's make-up is Löwdin's, in the free atoms' orbitals. Each spin has levels of its own, which only roughly stand for the ion's multiplets.", "dipole_and_polarisability": "ωB97M-V without its VV10 term, in PySCF, with all electrons in x2c-TZVPPall and diffuse functions. The polarisability is the electronic part alone, from the dipole in small static fields."}, "checks_against_measurements": ["On 1 measured peak cross section of a transition metal's compound, BEB on Hartree–Fock's levels is off by 0.30 Å² (2.0%), but that is too few to judge. BEB on G₀W₀'s levels is off by 9.7%.", "The rates, and the cross sections away from the peak, aren't checked.", "On 23 measured first photoelectron bands of transition metals' compounds (mostly closed shells), G₀W₀ is off by a mean of 0.25 eV (2.6%) and at most 0.7 eV, which passes the limit of 5% that was set beforehand. Their deeper levels aren't checked.", "On 16 measured polarisabilities (of hydrides, halides, three metallocenes and OsO4), ωB97M-V is off by a mean of 0.31 Å³ (3.6%), which passes the limit of 6% that was set beforehand, as do its trends. It had no case like this one, so this counts as unchecked."], "vertical_ionisation_energy_eV": {"ωB97M-V": 7.53, "PBE0-D3(BJ)": 7.5, "r²SCAN-D4": 7.51, "B2GP-PLYP-D3(BJ)": 7.48, "CCSD(T)": 7.46}, "Hartree–Fock_orbitals_[binding_eV,kinetic_eV,electrons]": [[6.9, 22.9, 1, "moved to the ionisation energy"], [9.0, 65.1, 2, "moved to the ionisation energy"], [10.2, 34.9, 1], [10.6, 64.6, 2], [11.7, 66.1, 2], [11.9, 56.7, 1], [13.9, 26.1, 2], [14.1, 30.0, 2], [23.7, 33.4, 2], [55.5, 60.2, 3], [61.1, 59.5, 3], [83.4, 37.2, 1], [88.0, 36.9, 1], [303.8, 435.9, 2]], "BEB_cross_section_Å²": {"8 eV": 0.143, "10 eV": 0.787, "12 eV": 1.59, "15 eV": 3.05, "20 eV": 5.31, "30 eV": 7.98, "50 eV": 9.83, "70 eV": 10.1, "100 eV": 9.67, "200 eV": 7.65, "500 eV": 4.51, "1000 eV": 2.74}, "its_peak": {"eV": 68, "Å²": 10.1}, "BEB_rate_coefficient_for_Maxwellian_electrons_m³_per_s": {"kT = 2 eV": {"value": 9e-16, "with_the_methods'_highest_and_lowest_ionisation_energies": [9e-16, 9.4e-16]}, "kT = 3 eV": {"value": 4.8e-15, "with_the_methods'_highest_and_lowest_ionisation_energies": [4.8e-15, 5e-15]}, "kT = 5 eV": {"value": 2.2e-14, "with_the_methods'_highest_and_lowest_ionisation_energies": [2.2e-14, 2.3e-14]}, "kT = 10 eV": {"value": 8.9e-14, "with_the_methods'_highest_and_lowest_ionisation_energies": [8.9e-14, 9e-14]}}, "on_G₀W₀'s_levels": {"G₀W₀_levels_[binding_eV,kinetic_eV,electrons,make-up]": [[7.2, 30.2, 1, "39% Ru 5s, 33% C 2p"], [7.4, 63.7, 2, "97% Ru 4d"], [8.7, 64.8, 2, "94% Ru 4d"], [9.4, 66.3, 2, "97% Ru 4d"], [9.5, 39.6, 1, "60% C 2p, 29% Ru 4d"], [10.6, 50.4, 1, "58% Ru 4d, 36% C 2p"], [13.2, 26.8, 4, "55% C 2p, 36% H 1s"], [20.9, 34.4, 2, "52% C 2s, 41% H 1s"], [50.3, 60.3, 3, "100% Ru 4p", "DFT's"], [52.7, 60.1, 3, "100% Ru 4p", "DFT's"], [73.9, 37.4, 1, "99% Ru 4s", "DFT's"], [76.0, 37.3, 1, "99% Ru 4s", "DFT's"], [278.2, 435.6, 2, "99% C 1s", "DFT's"]], "BEB_cross_section_Å²": {"8 eV": 0.217, "10 eV": 1.09, "12 eV": 2.27, "15 eV": 4.07, "20 eV": 6.58, "30 eV": 9.53, "50 eV": 11.4, "70 eV": 11.7, "100 eV": 11.1, "200 eV": 8.72, "500 eV": 5.1, "1000 eV": 3.09}, "its_peak": {"eV": 65, "Å²": 11.7}, "BEB_rate_coefficient_for_Maxwellian_electrons_m³_per_s": {"kT = 2 eV": 1.2e-15, "kT = 3 eV": 6.4e-15, "kT = 5 eV": 2.8e-14, "kT = 10 eV": 1.1e-13}, "agreement": "Its first level, at 7.18 eV, is 5% below ωB97M-V's vertical ionisation energy. Its peak is 16% above that on Hartree–Fock's levels, and its rate at kT = 3 eV is 33% above theirs."}, "in_ωB97M-V": {"dipole_moment_D": 2.04, "mean_polarisability_Å³": 9.22}, "atoms_in_ωB97X-D3(BJ)_Å": "Ru 0.000 0.000 0.000; C 0.435 1.803 -0.837; H 0.449 1.723 -1.931; H 1.419 2.152 -0.500; H -0.317 2.549 -0.551", "run_times": ["ωB97X-D3(BJ) relaxations of a neutral species, with its vibrations, and its single points in four functionals and with spin–orbit coupling, and its ions at that structure, its Hartree–Fock orbitals and its dipole in small fields, in PySCF (5 atoms): 458 s on 4 vCPUs (AMD EPYC).", "ωB97X-D3(BJ) single points of a neutral and its cation, with the neutral's Hartree–Fock orbitals and G0W0 levels, in PySCF (5 atoms): 29 s on 4 vCPUs (Intel Xeon)."]}